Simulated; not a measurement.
{"formula": "Mg15Ga", "space_group": "P-6m2", "property": "Bader charges", "method": {"name": "r²SCAN, with Bader's analysis of the density", "program": "our DFT code", "known_error": "In our tests on over 100 crystals, our DFT code's and VASP's mean charges of an element differed by 0.01 e in the median, and by about 0.3 e at most, in perchlorates, where our DFT code's match a calculation with all the electrons."}, "notes": ["A Bader charge is not an oxidation state: in a salt it's usually smaller, and in an alloy it also counts how the atoms share the space.", "Our own script averages the atoms' charges, and gives any maximum of the density on a bond between two like atoms of a non-metal or metalloid to those atoms.", "Electrons between the atoms, as in an electride, count as an atom's unless the density has a maximum there."], "caution": "Some of these results are doubtful; see the notes after them.", "values": {"mean_charges_e": {"Mg": null, "Ga": -2.59}, "mean_basin_volumes_Å3": {"Mg": 14.6, "Ga": 44.9}, "electrons_outside_the_atoms_per_formula_unit": null}, "structure": {"cell": {"a": 6.313, "c": 10.197}, "sites": [["Mg", "1a", 0, 0, 0], ["Mg", "2h", "1/3", "2/3", 0.2481], ["Mg", "3j", 0.5011, 0.4989, 0], ["Mg", "3k", 0.4984, 0.5016, 0.5], ["Mg", "6n", 0.8348, 0.1652, 0.2552], ["Ga", "1b", 0, 0, 0.5]], "relaxed_in": "r²SCAN", "starting_structure": "a calculated one from the Materials Project"}, "ground_state": {"method": "r²SCAN", "program": "our DFT code", "energy_above_hull_meV_per_atom": 18, "magnetic_order": "none"}, "notes_on_the_results": {"notes": ["The density has maxima away from the nuclei, whose 8.94 electrons per formula unit belong to no atom.", "Some are so faint that a small change of the density could remove them. Mg has +0.77 e with them and about +0.23 without, so its charge is not settled.", "The basins leave out 25% of the cell, where the density is under 0.001 electrons per bohr³ or belongs to no atom."]}, "run_times": {"this_property": ["Our DFT code, r²SCAN single point with Bader charges (16 atoms, 847 k-points): 24 s on 16 vCPUs (AMD EPYC)."]}}